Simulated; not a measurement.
{"material": "amorphous Y₀.₆B₀.₄O₁.₅ on Si", "family": "amorphous insulators on silicon, germanium and other cubic channels", "design": {"channel": "Si", "host": "Y", "guest": "B", "share": 0.4, "nitrogen": 0}, "what": "one periodic stack of amorphous Y₀.₆B₀.₄O₁.₅ and Si(001), with two interfaces", "formula": "Y29B19O88Si88", "method": "A stack is periodic, with two abrupt interfaces on Si(001), and has no native oxide, interlayer, hydrogen or fixed charge. The insulator has just enough extra anions to take the electrons of the faces' cut bonds. The insulator was melted and quenched between the faces by the learned potential PET-MAD, with every mass set to 25 u, under restraints that keep the channel whole, its back bonds free of anions, the anions apart and the film unpolarised. Then r²SCAN relaxed it for up to about eight steps at one k-point, with the channel's inner planes held, and lined up the two sides by the potentials at their atoms. The insulator's edges are medians over 6 cells of the glass alone, which PET-MAD quenched and r²SCAN relaxed. They are from PBE0 with 1/ε∞ of exact exchange, in one snapshot of PET-MAD's zero-point and 300 K vibrations. The channel's edges are HSE06's at r²SCAN's lattice, with the valence edge raised as spin–orbit coupling raises r²SCAN's. The code is our DFT code, but for the channel's lattice and spin–orbit shift and the glass's ε∞, which are VASP's.", "check_against_measurements": {"summary": "This method failed its check, against internal photoemission from one group on 12 channels and photoemission from seven groups on silicon. Between channels, a change in the insulator's conduction edge over the channel's valence edge was 0.68 eV off (root mean square), where 0.5 was allowed and predicting no change gives 0.70. A change of insulator was 0.69 eV off for electrons, against 0.64, and 0.87 for holes, against 0.92. Without silica, both were about twice as far off as predicting no change. Against internal photoemission, the conduction edges of insulators other than silica lay 0.5 eV too low on silicon, on average, and 0.5 eV too high on germanium. Barriers for holes were 0.7 eV too high on average, and Al₂O₃'s and HfO₂'s on silicon 0.9 to 2.3 eV too high. Nine of the alloy channels weren't compared, SiGe among them. The channel's gap, which the barrier for electrons subtracts, is unchecked, as are the density, the permittivity and the bonds.", "properties": {}}, "caveats": ["The potential feels no long-range field, and it sets where the ions near the interface end up, and so the interface's dipole. Melting eight pairs again in r²SCAN moved their mean barriers by up to 0.7 eV, and the standard errors leave that out.", "A stack has a gap if r²SCAN gives it over 0.3 eV at its one k-point. The others are averaged in, and the mean is unsound if they are the majority.", "By our own rule, a cell is partly crystallised if its cations' strongest Bragg peak is over half a perfect crystal's. Glassy ones have 0.15 to 0.4 of it, and some lie between.", "The hybrid's gaps of these glasses can miss those of real films by about 2 eV either way. Silica's is 9.9 eV against a measured 8.9 (Afanas'ev and Stesmans, 2000)."], "against_photoemission": "This very pair wasn't compared. In the check's Y₂O₃ on Si, the insulator's conduction edge over the channel's valence edge is 0.13 eV below the median of 2 series of measurements (whose values span 0.4 eV), and the barrier for holes is 0.14 eV below the median of 2 series of measurements (whose values span 0.8 eV). This design may miss by another amount.", "this_stack": {"electron_barrier_ev": 2.039, "hole_barrier_ev": 3.663, "r2scan_gap_at_one_k_point_ev": 1.22}, "mean_of_all_stacks": {"electron_barrier_ev": 2.144, "hole_barrier_ev": 3.558, "percent_with_a_gap": 100.0}, "partly_crystallised": false, "strongest_bragg_peak_of_the_cations": 0.153, "mean_atom_of_the_channel_faces": {"bonds_to_insulator_anions": 2.0, "bonds_to_insulator_cations": 0.0, "bonds_along_the_face": 0.0, "share_with_under_four_bonds": 0.0}, "largest_force_left_ev_angstrom": 0.079, "quench_ps": 15.0, "structure_from_learned_potential": {"lattice_angstrom": [[10.88, 0.0, 0.0], [0.0, 10.88, 0.0], [0.0, 0.0, 31.213]], "sites_fractional": [["Si", 0.0203, 0.0087, 0.425], ["Si", 0.2261, 0.2057, 0.4431], ["Si", 0.9817, 0.4829, 0.4338], ["Si", 0.2748, 0.7851, 0.4357], ["Si", 0.4855, 0.9895, 0.442], ["Si", 0.77, 0.2719, 0.4327], ["Si", 0.5248, 0.5234, 0.4345], ["Si", 0.7293, 0.7279, 0.4344], ["Si", 0.1334, 0.3684, 0.3976], ["Si", 0.3767, 0.1241, 0.395], ["Si", 0.1402, 0.8771, 0.386], ["Si", 0.3776, 0.6322, 0.3942], ["Si", 0.6258, 0.3785, 0.3909], ["Si", 0.8754, 0.1286, 0.3894], ["Si", 0.6231, 0.8791, 0.3949], ["Si", 0.8779, 0.6281, 0.3915], ["Si", 0.0054, 0.2551, 0.3489], ["Si", 0.2598, 0.0072, 0.3462], ["Si", 0.0033, 0.7518, 0.3481], ["Si", 0.2519, 0.5001, 0.3517], ["Si", 0.4986, 0.2504, 0.3499], ["Si", 0.7483, 0.9994, 0.3492], ["Si", 0.5015, 0.7535, 0.3491], ["Si", 0.7524, 0.5022, 0.3477], ["Si", 0.125, 0.125, 0.305], ["Si", 0.375, 0.375, 0.305], ["Si", 0.125, 0.625, 0.305], ["Si", 0.375, 0.875, 0.305], ["Si", 0.625, 0.125, 0.305], ["Si", 0.875, 0.375, 0.305], ["Si", 0.625, 0.625, 0.305], ["Si", 0.875, 0.875, 0.305], ["Si", 0.0, 0.0, 0.2614], ["Si", 0.25, 0.25, 0.2614], ["Si", 0.0, 0.5, 0.2614], ["Si", 0.25, 0.75, 0.2614], ["Si", 0.5, 0.0, 0.2614], ["Si", 0.75, 0.25, 0.2614], ["Si", 0.5, 0.5, 0.2614], ["Si", 0.75, 0.75, 0.2614], ["Si", 0.125, 0.375, 0.2178], ["Si", 0.375, 0.125, 0.2178], ["Si", 0.125, 0.875, 0.2178], ["Si", 0.375, 0.625, 0.2178], ["Si", 0.625, 0.375, 0.2178], ["Si", 0.875, 0.125, 0.2178], ["Si", 0.625, 0.875, 0.2178], ["Si", 0.875, 0.625, 0.2178], ["Si", 0.0, 0.25, 0.1743], ["Si", 0.25, 0.0, 0.1743], ["Si", 0.0, 0.75, 0.1743], ["Si", 0.25, 0.5, 0.1743], ["Si", 0.5, 0.25, 0.1743], ["Si", 0.75, 0.0, 0.1743], ["Si", 0.5, 0.75, 0.1743], ["Si", 0.75, 0.5, 0.1743], ["Si", 0.125, 0.125, 0.1307], ["Si", 0.375, 0.375, 0.1307], ["Si", 0.125, 0.625, 0.1307], ["Si", 0.375, 0.875, 0.1307], ["Si", 0.625, 0.125, 0.1307], ["Si", 0.875, 0.375, 0.1307], ["Si", 0.625, 0.625, 0.1307], ["Si", 0.875, 0.875, 0.1307], ["Si", 0.9968, 0.0042, 0.0877], ["Si", 0.2583, 0.2414, 0.0888], ["Si", 0.9964, 0.5015, 0.0868], ["Si", 0.2478, 0.7549, 0.0865], ["Si", 0.4986, 0.0024, 0.0846], ["Si", 0.7461, 0.2525, 0.0846], ["Si", 0.4997, 0.5012, 0.0877], ["Si", 0.7547, 0.744, 0.0872], ["Si", 0.1312, 0.3703, 0.0513], ["Si", 0.3723, 0.126, 0.0375], ["Si", 0.1205, 0.8823, 0.0434], ["Si", 0.3782, 0.6311, 0.0451], ["Si", 0.6177, 0.3797, 0.0406], ["Si", 0.8738, 0.1253, 0.042], ["Si", 0.6334, 0.8744, 0.0459], ["Si", 0.8697, 0.6161, 0.0391], ["Si", 0.0224, 0.2432, 0.0056], ["Si", 0.2126, 0.0277, 0.9954], ["Si", 0.9799, 0.7687, 0.0021], ["Si", 0.262, 0.4843, 0.0084], ["Si", 0.4678, 0.2867, 0.9953], ["Si", 0.7745, 0.9721, 0.9997], ["Si", 0.5229, 0.7397, 0.0027], ["Si", 0.7151, 0.5192, 0.9921], ["O", 0.8301, 0.0479, 0.6118], ["O", 0.6985, 0.213, 0.8767], ["O", 0.1596, 0.8819, 0.5777], ["Y", 0.7756, 0.5152, 0.7838], ["Y", 0.3917, 0.0991, 0.7621], ["O", 0.6183, 0.634, 0.9856], ["O", 0.9535, 0.4549, 0.7574], ["O", 0.723, 0.5543, 0.715], ["O", 0.4197, 0.0162, 0.8852], ["O", 0.2389, 0.1389, 0.818], ["Y", 0.0158, 0.2776, 0.7371], ["B", 0.5277, 0.8664, 0.5709], ["O", 0.7806, 0.7875, 0.4801], ["O", 0.4704, 0.4554, 0.4762], ["Y", 0.0126, 0.5811, 0.6222], ["Y", 0.597, 0.7322, 0.71], ["Y", 0.0938, 0.9891, 0.7983], ["O", 0.3004, 0.4918, 0.5237], ["Y", 0.7794, 0.0513, 0.7436], ["O", 0.8099, 0.2525, 0.5626], ["O", 0.4563, 0.499, 0.8741], ["O", 0.0857, 0.0812, 0.5877], ["O", 0.255, 0.7641, 0.6819], ["O", 0.9474, 0.9021, 0.4528], ["Y", 0.3878, 0.1523, 0.545], ["Y", 0.0729, 0.6134, 0.7737], ["B", 0.7485, 0.284, 0.6778], ["O", 0.1174, 0.1443, 0.9807], ["O", 0.0566, 0.2234, 0.6707], ["O", 0.8595, 0.9585, 0.5184], ["Y", 0.6538, 0.4136, 0.8848], ["Y", 0.6338, 0.3429, 0.5917], ["Y", 0.31, 0.4439, 0.596], ["O", 0.1112, 0.1062, 0.4499], ["Y", 0.7089, 0.6783, 0.5882], ["Y", 0.2508, 0.1753, 0.6646], ["O", 0.4174, 0.9633, 0.8111], ["Y", 0.8782, 0.2071, 0.8473], ["O", 0.5727, 0.158, 0.5738], ["O", 0.9363, 0.9049, 0.7527], ["O", 0.7109, 0.0201, 0.957], ["B", 0.8512, 0.8092, 0.7614], ["O", 0.4766, 0.6329, 0.7518], ["O", 0.5336, 0.0463, 0.4871], ["Y", 0.7058, 0.0917, 0.5282], ["O", 0.2687, 0.5823, 0.8032], ["O", 0.9173, 0.7094, 0.5742], ["Y", 0.1065, 0.896, 0.7011], ["O", 0.0049, 0.5247, 0.4835], ["O", 0.3581, 0.3884, 0.9851], ["O", 0.2195, 0.9832, 0.6406], ["O", 0.1636, 0.4488, 0.6502], ["O", 0.9741, 0.3448, 0.9707], ["O", 0.4638, 0.8106, 0.9628], ["O", 0.3761, 0.6038, 0.6373], ["B", 0.7741, 0.5255, 0.6762], ["O", 0.8586, 0.4292, 0.8514], ["O", 0.2879, 0.2241, 0.4889], ["O", 0.3007, 0.238, 0.6014], ["B", 0.218, 0.2649, 0.8201], ["B", 0.2318, 0.4508, 0.6856], ["O", 0.8151, 0.2324, 0.7095], ["Y", 0.3734, 0.4598, 0.7603], ["O", 0.6299, 0.5834, 0.8409], ["B", 0.1426, 0.6445, 0.9478], ["O", 0.2441, 0.9249, 0.8549], ["O", 0.8792, 0.8703, 0.9858], ["O", 0.8868, 0.7002, 0.7787], ["B", 0.4922, 0.5609, 0.6391], ["O", 0.7338, 0.463, 0.9451], ["B", 0.4527, 0.9451, 0.6942], ["O", 0.0055, 0.4641, 0.908], ["O", 0.2341, 0.5573, 0.7126], ["O", 0.6143, 0.1333, 0.7722], ["O", 0.9522, 0.9131, 0.6524], ["O", 0.1865, 0.6331, 0.5888], ["O", 0.043, 0.552, 0.8416], ["O", 0.2135, 0.6684, 0.9127], ["B", 0.9657, 0.4844, 0.8658], ["O", 0.0495, 0.7218, 0.9583], ["O", 0.5188, 0.2507, 0.9484], ["Y", 0.2437, 0.513, 0.8673], ["B", 0.5121, 0.6037, 0.8561], ["Y", 0.3414, 0.825, 0.9118], ["B", 0.8461, 0.9802, 0.6492], ["Y", 0.5869, 0.0973, 0.9147], ["O", 0.8722, 0.3807, 0.4455], ["O", 0.0618, 0.6744, 0.6928], ["O", 0.7331, 0.2335, 0.4805], ["O", 0.9344, 0.1446, 0.7813], ["O", 0.7163, 0.5035, 0.5568], ["O", 0.5006, 0.7446, 0.57], ["Y", 0.3633, 0.768, 0.7883], ["Y", 0.8611, 0.4109, 0.5243], ["O", 0.6608, 0.227, 0.6542], ["O", 0.6514, 0.9011, 0.5753], ["O", 0.1673, 0.8079, 0.7687], ["O", 0.011, 0.0507, 0.858], ["O", 0.2021, 0.7411, 0.4772], ["Y", 0.1586, 0.1146, 0.8948], ["Y", 0.3246, 0.7869, 0.6123], ["O", 0.6323, 0.6212, 0.4503], ["O", 0.3792, 0.8848, 0.4515], ["O", 0.435, 0.9528, 0.5775], ["O", 0.2167, 0.3104, 0.8615], ["B", 0.3595, 0.9787, 0.8488], ["B", 0.1605, 0.9882, 0.6016], ["Y", 0.1437, 0.6153, 0.5225], ["O", 0.4586, 0.3592, 0.5445], ["O", 0.4444, 0.7131, 0.8557], ["B", 0.5951, 0.2557, 0.7831], ["O", 0.3028, 0.357, 0.7004], ["O", 0.8234, 0.6084, 0.6482], ["O", 0.2364, 0.9762, 0.9471], ["B", 0.8624, 0.8832, 0.4839], ["O", 0.4356, 0.0709, 0.6875], ["O", 0.5909, 0.6354, 0.6461], ["B", 0.9896, 0.351, 0.9275], ["Y", 0.5986, 0.0423, 0.631], ["Y", 0.9686, 0.2342, 0.6081], ["O", 0.7828, 0.4014, 0.661], ["O", 0.5008, 0.4383, 0.6301], ["B", 0.4091, 0.4346, 0.5136], ["O", 0.1727, 0.5442, 0.972], ["O", 0.0015, 0.4199, 0.5764], ["O", 0.4718, 0.2912, 0.7787], ["O", 0.1906, 0.0627, 0.7332], ["O", 0.9967, 0.2474, 0.9037], ["B", 0.1863, 0.6676, 0.6935], ["O", 0.498, 0.8737, 0.6616], ["O", 0.7304, 0.8366, 0.7522], ["Y", 0.9554, 0.9016, 0.5773], ["O", 0.6835, 0.3349, 0.7967], ["O", 0.75, 0.9761, 0.6775], ["O", 0.1981, 0.3317, 0.7836], ["O", 0.4461, 0.8975, 0.7343]]}, "structure_after_r2scan": {"lattice_angstrom": [[10.88, 0.0, 0.0], [0.0, 10.88, 0.0], [0.0, 0.0, 31.213]], "sites_fractional": [["Si", 0.0188, 0.0091, 0.4253], ["Si", 0.2221, 0.2071, 0.4419], ["Si", 0.9743, 0.4804, 0.4346], ["Si", 0.2718, 0.7833, 0.4344], ["Si", 0.4795, 0.9875, 0.4409], ["Si", 0.7653, 0.2682, 0.4325], ["Si", 0.5223, 0.5213, 0.435], ["Si", 0.725, 0.726, 0.4335], ["Si", 0.1292, 0.3696, 0.3984], ["Si", 0.3729, 0.1243, 0.3949], ["Si", 0.1369, 0.8773, 0.386], ["Si", 0.3757, 0.6297, 0.3945], ["Si", 0.6222, 0.3766, 0.3913], ["Si", 0.8727, 0.1265, 0.3898], ["Si", 0.6203, 0.8783, 0.395], ["Si", 0.8753, 0.627, 0.3918], ["Si", 0.0034, 0.2539, 0.3491], ["Si", 0.2581, 0.006, 0.346], ["Si", 0.0016, 0.7505, 0.3479], ["Si", 0.2501, 0.4987, 0.3515], ["Si", 0.4967, 0.2489, 0.3495], ["Si", 0.7469, 0.9978, 0.3489], ["Si", 0.4997, 0.7517, 0.3491], ["Si", 0.7505, 0.5002, 0.3478], ["Si", 0.125, 0.125, 0.305], ["Si", 0.375, 0.375, 0.305], ["Si", 0.125, 0.625, 0.305], ["Si", 0.375, 0.875, 0.305], ["Si", 0.625, 0.125, 0.305], ["Si", 0.875, 0.375, 0.305], ["Si", 0.625, 0.625, 0.305], ["Si", 0.875, 0.875, 0.305], ["Si", 0.0, 0.0, 0.2614], ["Si", 0.25, 0.25, 0.2614], ["Si", 0.0, 0.5, 0.2614], ["Si", 0.25, 0.75, 0.2614], ["Si", 0.5, 0.0, 0.2614], ["Si", 0.75, 0.25, 0.2614], ["Si", 0.5, 0.5, 0.2614], ["Si", 0.75, 0.75, 0.2614], ["Si", 0.125, 0.375, 0.2178], ["Si", 0.375, 0.125, 0.2178], ["Si", 0.125, 0.875, 0.2178], ["Si", 0.375, 0.625, 0.2178], ["Si", 0.625, 0.375, 0.2178], ["Si", 0.875, 0.125, 0.2178], ["Si", 0.625, 0.875, 0.2178], ["Si", 0.875, 0.625, 0.2178], ["Si", 0.0, 0.25, 0.1743], ["Si", 0.25, 0.0, 0.1743], ["Si", 0.0, 0.75, 0.1743], ["Si", 0.25, 0.5, 0.1743], ["Si", 0.5, 0.25, 0.1743], ["Si", 0.75, 0.0, 0.1743], ["Si", 0.5, 0.75, 0.1743], ["Si", 0.75, 0.5, 0.1743], ["Si", 0.125, 0.125, 0.1307], ["Si", 0.375, 0.375, 0.1307], ["Si", 0.125, 0.625, 0.1307], ["Si", 0.375, 0.875, 0.1307], ["Si", 0.625, 0.125, 0.1307], ["Si", 0.875, 0.375, 0.1307], ["Si", 0.625, 0.625, 0.1307], ["Si", 0.875, 0.875, 0.1307], ["Si", 0.997, 0.0033, 0.088], ["Si", 0.2592, 0.2406, 0.0887], ["Si", 0.9965, 0.5013, 0.087], ["Si", 0.2481, 0.7538, 0.0868], ["Si", 0.4991, 0.0018, 0.0848], ["Si", 0.7459, 0.252, 0.085], ["Si", 0.4986, 0.5016, 0.0875], ["Si", 0.7544, 0.7435, 0.0873], ["Si", 0.1299, 0.3684, 0.0517], ["Si", 0.3739, 0.1245, 0.0366], ["Si", 0.1203, 0.8802, 0.0439], ["Si", 0.3761, 0.6308, 0.0444], ["Si", 0.6177, 0.3788, 0.041], ["Si", 0.8719, 0.1234, 0.0424], ["Si", 0.6314, 0.8726, 0.046], ["Si", 0.8696, 0.6156, 0.039], ["Si", 0.0222, 0.2383, 0.0068], ["Si", 0.2128, 0.0239, 0.9966], ["Si", 0.9782, 0.7695, 0.0028], ["Si", 0.2596, 0.4816, 0.0089], ["Si", 0.4683, 0.2883, 0.9952], ["Si", 0.7725, 0.9706, 0.0006], ["Si", 0.5223, 0.7388, 0.0022], ["Si", 0.7143, 0.5188, 0.9937], ["O", 0.8154, 0.036, 0.6129], ["O", 0.6811, 0.2002, 0.8781], ["O", 0.1424, 0.8676, 0.5767], ["Y", 0.763, 0.4926, 0.7859], ["Y", 0.3759, 0.0805, 0.7612], ["O", 0.6174, 0.6327, 0.9853], ["O", 0.9423, 0.4338, 0.7581], ["O", 0.7097, 0.5339, 0.717], ["O", 0.4154, 0.9978, 0.883], ["O", 0.2232, 0.1222, 0.8191], ["Y", 0.007, 0.2562, 0.7377], ["B", 0.5148, 0.8552, 0.5707], ["O", 0.7767, 0.789, 0.4787], ["O", 0.4722, 0.4538, 0.478], ["Y", 0.9949, 0.5686, 0.6211], ["Y", 0.5842, 0.7105, 0.7097], ["Y", 0.0791, 0.9718, 0.7997], ["O", 0.2932, 0.485, 0.5225], ["Y", 0.7666, 0.0324, 0.744], ["O", 0.7933, 0.2426, 0.564], ["O", 0.4382, 0.4832, 0.8773], ["O", 0.0697, 0.0666, 0.5894], ["O", 0.243, 0.7459, 0.6815], ["O", 0.9483, 0.9042, 0.4545], ["Y", 0.3782, 0.143, 0.5427], ["Y", 0.0593, 0.5945, 0.7734], ["B", 0.7371, 0.2667, 0.6788], ["O", 0.116, 0.139, 0.9812], ["O", 0.0428, 0.204, 0.6708], ["O", 0.8501, 0.9583, 0.5185], ["Y", 0.6332, 0.3955, 0.8927], ["Y", 0.6188, 0.3324, 0.5939], ["Y", 0.2892, 0.4284, 0.5938], ["O", 0.1078, 0.1075, 0.4505], ["Y", 0.6915, 0.6648, 0.5896], ["Y", 0.2359, 0.1577, 0.6623], ["O", 0.389, 0.9428, 0.8096], ["Y", 0.8594, 0.1918, 0.8477], ["O", 0.5595, 0.1484, 0.5743], ["O", 0.9226, 0.8854, 0.7535], ["O", 0.7056, 0.0197, 0.9583], ["B", 0.8374, 0.7889, 0.7615], ["O", 0.4621, 0.6116, 0.7507], ["O", 0.5231, 0.0444, 0.4871], ["Y", 0.6929, 0.0864, 0.5273], ["O", 0.2554, 0.5637, 0.8032], ["O", 0.8936, 0.7016, 0.5772], ["Y", 0.0929, 0.8785, 0.7016], ["O", 0.9945, 0.5202, 0.485], ["O", 0.3566, 0.3874, 0.985], ["O", 0.2053, 0.964, 0.6402], ["O", 0.1471, 0.4336, 0.6494], ["O", 0.9719, 0.3364, 0.971], ["O", 0.4657, 0.8103, 0.9615], ["O", 0.3603, 0.5879, 0.6335], ["B", 0.7609, 0.5083, 0.678], ["O", 0.8474, 0.411, 0.8522], ["O", 0.283, 0.2261, 0.4883], ["O", 0.2839, 0.2226, 0.5994], ["B", 0.2047, 0.2478, 0.8222], ["B", 0.2113, 0.4314, 0.6857], ["O", 0.8055, 0.2129, 0.7096], ["Y", 0.3571, 0.4392, 0.7603], ["O", 0.6139, 0.5562, 0.8423], ["B", 0.136, 0.6375, 0.9483], ["O", 0.2271, 0.9152, 0.8591], ["O", 0.8782, 0.8707, 0.9856], ["O", 0.8727, 0.6801, 0.779], ["B", 0.472, 0.5369, 0.6391], ["O", 0.7333, 0.4585, 0.9469], ["B", 0.4404, 0.9256, 0.6934], ["O", 1.0, 0.4483, 0.9069], ["O", 0.2184, 0.5392, 0.7121], ["O", 0.5978, 0.1086, 0.7718], ["O", 0.9385, 0.9014, 0.6535], ["O", 0.1679, 0.6207, 0.5876], ["O", 0.0279, 0.5385, 0.8409], ["O", 0.2044, 0.6564, 0.912], ["B", 0.954, 0.4681, 0.8656], ["O", 0.0481, 0.7203, 0.9591], ["O", 0.5207, 0.2577, 0.947], ["Y", 0.2273, 0.4965, 0.8682], ["B", 0.4968, 0.5831, 0.857], ["Y", 0.3343, 0.8127, 0.9129], ["B", 0.832, 0.9674, 0.6501], ["Y", 0.572, 0.0858, 0.9174], ["O", 0.8663, 0.377, 0.446], ["O", 0.0485, 0.6586, 0.6914], ["O", 0.7291, 0.2303, 0.481], ["O", 0.9219, 0.1257, 0.782], ["O", 0.7033, 0.4907, 0.5593], ["O", 0.4879, 0.7331, 0.5705], ["Y", 0.3507, 0.7466, 0.7876], ["Y", 0.8464, 0.3992, 0.5243], ["O", 0.6469, 0.2118, 0.6558], ["O", 0.638, 0.8907, 0.5753], ["O", 0.1539, 0.7897, 0.7692], ["O", 0.9927, 0.0344, 0.8585], ["O", 0.1981, 0.7382, 0.4758], ["Y", 0.1388, 0.097, 0.8966], ["Y", 0.3099, 0.7734, 0.6114], ["O", 0.6296, 0.6196, 0.451], ["O", 0.3747, 0.8828, 0.4515], ["O", 0.4215, 0.9411, 0.577], ["O", 0.2038, 0.2922, 0.8638], ["B", 0.3426, 0.9633, 0.8491], ["B", 0.1444, 0.9719, 0.6015], ["Y", 0.1399, 0.6112, 0.5198], ["O", 0.4479, 0.3519, 0.5451], ["O", 0.4329, 0.6943, 0.8547], ["B", 0.5837, 0.2328, 0.7813], ["O", 0.2747, 0.3345, 0.7022], ["O", 0.8076, 0.5945, 0.6507], ["O", 0.2358, 0.9695, 0.9484], ["B", 0.8581, 0.8843, 0.4834], ["O", 0.4194, 0.0511, 0.6866], ["O", 0.5746, 0.6056, 0.6468], ["B", 0.9793, 0.3371, 0.9277], ["Y", 0.585, 0.0289, 0.6307], ["Y", 0.9525, 0.2213, 0.6088], ["O", 0.7709, 0.385, 0.6622], ["O", 0.4734, 0.4124, 0.633], ["B", 0.4036, 0.4287, 0.5135], ["O", 0.1662, 0.5383, 0.9729], ["O", 0.9845, 0.4054, 0.5776], ["O", 0.4612, 0.2722, 0.7768], ["O", 0.1738, 0.046, 0.7338], ["O", 0.9774, 0.232, 0.9045], ["B", 0.1729, 0.6497, 0.6924], ["O", 0.4877, 0.8552, 0.6608], ["O", 0.717, 0.8162, 0.752], ["Y", 0.937, 0.8916, 0.5773], ["O", 0.6764, 0.3082, 0.7935], ["O", 0.7347, 0.9609, 0.6778], ["O", 0.1861, 0.3167, 0.7861], ["O", 0.4337, 0.8785, 0.7336]]}, "definitions": "The barrier for holes is the channel's valence edge less the insulator's, and that for electrons is the insulator's conduction edge less the channel's. By our own rule, the glass's valence edge passes over one filled level for every 20 anions, which in oxides usually puts it 0.2 to 0.7 eV under the highest, and with nitrogen can put it further. Its conduction edge passes over up to as many empty levels that are spread over fewer than ten atoms.", "run_times": ["r²SCAN and HSE06 on the channel's crystal in our DFT code (8 atoms): 26 s on 16 vCPUs (Intel Xeon).", "melt, quench and vibrations of the glass with PET-MAD, 6 runs (110 atoms): 1,364 to 1,529 s each on 4 vCPUs (Intel Xeon).", "r²SCAN relaxation of the glass in our DFT code, 6 runs (110 atoms): 277 to 984 s each on 16 vCPUs (AMD EPYC, Intel Xeon).", "levels of the glass in our DFT code, once with HSE06 and twice with dielectric-dependent PBE0, 6 runs (110 atoms): 266 to 336 s each on 16 vCPUs (AMD EPYC).", "melt and quench of the insulator on the channel with PET-MAD, 10 runs (224 atoms): 528 to 1,653 s each on 16 vCPUs (AMD EPYC, Intel Xeon).", "r²SCAN relaxation of the stack in our DFT code, 10 runs (224 atoms): 111 to 186 s each on 16 vCPUs (AMD EPYC, Intel Xeon)."]}